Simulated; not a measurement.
{"formula": "Ta5CrRu4", "space_group": "P4/mmm", "property": "Mössbauer parameters", "of": {"nucleus": "99Ru"}, "method": {"name": "r²SCAN", "program": "dft", "known_error": "In our tests its isomer shifts missed 11 measured ones by 0.06 mm/s on average, of a range of 1.9."}, "notes": ["The parameters are for atoms at rest. Velocities are for the γ ray of 89.4 keV. The coupling is eQVzz, for the excited level's tabulated quadrupole moment Q of +231 mb (Stone, IAEA, INDC(NDS)-0833, 2021). A site's number counts its element's sites in the structure's order.", "The hyperfine field rests on the calculated magnetic order, leaves out its orbital and dipolar parts, which can be as large, and isn't given as a value. In our tests on two oxides, with parallel spins, it was 0.9 and 2.9 times the measured one.", "The isomer shift is against Ru metal, from the density at the nucleus by a straight line that is fitted to the measured shifts of 11 sites. Four of those are complex ions, which we calculated in salts of our own choice. We haven't compared this nucleus's calculated couplings with measured ones.", "Spin–orbit coupling is left out, which can move the gradients at and beside Ta. In our tests it moved some heavy elements' by next to nothing, and Bi's in Bi₂Se₃ by over half.", "The gradients are those of the magnetic state, whose order, uneven filling of the orbitals or slight distortion can give a site a gradient or an asymmetry that the structure's symmetry forbids.", "The remaining notes are on the crystal's structure and ground state.", "r²SCAN puts the magnetic metals Cr, Fe and Co too low in energy beside many of their compounds, so one that has been made can seem unstable, most of all where that element is among its competing phases."], "caution": "The crystal's structure or ground state is in some doubt; see the notes after the results.", "structure": {"cell": {"a": 3.087, "c": 16.303}, "sites": [["Ta", "1a", 0, 0, 0], ["Ta", "2g", 0, 0, 0.206], ["Ta", "2g", 0, 0, 0.4086], ["Cr", "1d", 0.5, 0.5, 0.5], ["Ru", "2h", 0.5, 0.5, 0.1134], ["Ru", "2h", 0.5, 0.5, 0.3056]], "relaxed_in": "r²SCAN", "starting_structure": "a calculated one from the Alexandria database"}, "values": {"sites": {"Ru1": {"isomer_shift_mm_per_s": -0.02, "quadrupole_coupling_mm_per_s": -0.29, "Vzz_1e21_V_per_m2": -3.69, "asymmetry": 0, "Vzz_axis": "along c", "contact_hyperfine_field_T": null}, "Ru2": {"isomer_shift_mm_per_s": 0.0, "quadrupole_coupling_mm_per_s": -0.11, "Vzz_1e21_V_per_m2": -1.39, "asymmetry": 0, "Vzz_axis": "along c", "contact_hyperfine_field_T": null}}, "mean_isomer_shift_mm_per_s": -0.01}, "ground_state": {"method": "r²SCAN", "program": "dft", "energy_above_hull_meV_per_atom": 44, "magnetic_order": "ferromagnetic", "kind_of_order_is_decided_in_this_method": false}, "notes_on_the_results": {"notes": ["At Ru1 the calculation gives a contact hyperfine field of +0.4 T, counted as positive along the crystal's net spin moment.", "At Ru2 the calculation gives a contact hyperfine field of +2.8 T, counted as positive along the crystal's net spin moment.", "By Löwdin's projections, Ru1's d orbitals hold 7.32 electrons, and dxy + dx²−y² − (dxz + dyz)/2 − dz² is −0.08, with z along the axis of Vzz; Ru2's d orbitals hold 7.33 electrons, and dxy + dx²−y² − (dxz + dyz)/2 − dz² is +0.04, with z along the axis of Vzz. These counts move charge from anions to cations, so they compare only between sites with like neighbours, and to about 0.03 electron. A positive imbalance makes Vzz more positive, but uneven p orbitals, which aren't counted, often outweigh it.", "The remaining notes are on the crystal's structure and ground state.", "The magnetic order is undecided, since the lowest states are too close to rank with confidence. DFT often gives a metal weak moments that the real one lacks, so this one's may not be real."]}, "run_times": {"this_property": ["r²SCAN single point with electric field gradients, 2 runs (10 atoms, spin-polarised): 46 s (1,350 k-points) and 77 s (2,646 k-points) on 16 vCPUs (AMD EPYC).", "r²SCAN single point (10 atoms, 576 k-points, spin-polarised): 77 s on 4 vCPUs (AMD EPYC).", "Together these used 38 vCPU-minutes."]}}